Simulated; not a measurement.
{"formula": "LiTlTmCl5", "space_group": "C2/c", "property": "band gap", "method": {"name": "HSE06, without phonons or spin–orbit coupling, but for the values that name the coupling", "program": "our DFT code", "known_error": "In our tests on ten halides of Tl or Pb, HSE06 without spin–orbit coupling missed the measured gap by 0.3 eV on average, either way."}, "notes": ["HSE06's band edges were sought on its k-mesh, at points where the ground state's bands lie at or near their edges, and where its own levels pointed to a narrower gap. So a place that symmetry doesn't fix is usually taken from those bands, and is only rough.", "Real 4f levels can lie within the gap, and absorb light below it.", "In our tests on five halides of Tl or Pb, HSE06's gap with the coupling was 0.4 to 1.0 eV narrower than the measured one.", "Coordinates of k are in the reciprocal axes of the conventional cell.", "The remaining notes are on the crystal's structure and ground state.", "Tm is calculated as trivalent, with its 4f electrons held in the core, so their moment and levels are left out. Its PAW file is pslibrary's, regenerated with an added f projector that was set by agreement with VASP.", "Tm's empty 4f level may really lie below the conduction band, and narrow the gap.", "The ground state's values with spin–orbit coupling are our DFT code's without it, plus the changes that VASP finds in r²SCAN, since our DFT code can't add it with our PAW files that hold 4f electrons in the core."], "caution": "The crystal's structure or ground state is in some doubt; see the notes after the results.", "structure": {"cell": {"a": 8.417, "b": 11.708, "c": 9.57, "beta": 110.45}, "sites": [["Li", "4e", 0, 0.3142, 0.25], ["Tl", "4e", 0, 0.6437, 0.25], ["Tm", "4a", 0, 0, 0], ["Cl", "4e", 0, 0.9165, 0.25], ["Cl", "8f", 0.1121, 0.1983, 0.1085], ["Cl", "8f", 0.191, 0.4305, 0.4428]], "relaxed_in": "r²SCAN+rVV10", "starting_structure": "a calculated one from the Alexandria database"}, "values": {"band_gap_eV": 5.29, "gap_type": "indirect", "valence_top_at": "Γ", "conduction_bottom_at": "near k = (0.28, 0, −0.24)", "least_direct_gap_eV": 5.34, "least_direct_gap_at": "near k = (0.19, 0, −0.23)", "band_gap_with_spin_orbit_eV": 5.05, "least_direct_gap_with_spin_orbit_eV": 5.1}, "ground_state": {"method": "r²SCAN+rVV10", "program": "our DFT code", "energy_above_hull_meV_per_atom": 28, "band_gap_eV": 4.62, "band_gap_with_spin_orbit_eV": 4.39, "magnetic_order_without_4f_moments": "none"}, "notes_on_the_results": {"notes": ["At their nearest, the two edges' k-points lie 0.23 Å⁻¹ apart.", "The gap with spin–orbit coupling is HSE06's, less the 0.24 eV that the coupling takes from the gap in VASP's r²SCAN on this structure. That is only an estimate, and may be too wide, since VASP's band edges weren't searched for. The least direct gap with it is estimated in the same way. The coupling can't be added in our DFT code, since our PAW files with 4f electrons in the core are only scalar-relativistic.", "The remaining notes are on the crystal's structure and ground state.", "The ground state's band edges weren't searched for again with spin–orbit coupling, so its gap with that may be too wide."]}, "run_times": {"this_property": ["Our DFT code, HSE06 single point with band energies (16 atoms, 12 k-points, bands at 8 k-points): 2.7 min on 16 vCPUs (Intel Xeon)."]}}